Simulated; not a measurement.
{"material": "HfSb", "space_group": "Cmcm (63)", "method": "Plane-wave PAW DFT in our DFT code, on a perfect, fully ordered crystal, which may really be disordered, or stable only at another pressure or temperature. The main method, r²SCAN, relaxed it at 0 K within its space group, and searched its primitive cell for a lower electronic or magnetic state. Its Fermi surface is in r²SCAN, PBEsol, LAK (the meta-GGA of Lebeda, Aschebrock and Kümmel), HSE06 and r²SCAN with spin–orbit coupling, all from that structure and any moments, with no further search. Spin–orbit coupling is left out unless it's named. The interpolated bands were cut into sheets at a row of energies, for a thermal mean at 295 K, and Chambers's formula was summed over the electrons' semiclassical orbits on them, without magnetic breakdown. Except in any section on phonons, the scattering isn't calculated. Every state is assumed to have either the same mean free path λ or the same relaxation time, whose size then cancels from the weak-field Hall coefficient.", "definitions": "The Hall tensor R is that of E = (R B) × J, and is negative for electrons. Its mean is a third of its trace. The Hall density is 1/|eR|, from that mean, and counts the carriers only for a single round pocket. ρλ is the resistivity times an equal path, and its mean is that of the mean conductivity. The Hall mobility is the size of the mean R over the mean resistivity, so in an anisotropic metal it mixes directions. It's left out where the anisotropy is extreme, or puts it above the mobility for every choice of axes. The ballistic conductance is per area of the named plane. x lies along a, y in the plane of a and b, and z at right angles to both.", "tests": "Our tests, as shares of a Hall tensor's largest component (or of 0.5e-10 m³/C, if that is more), for assumed scattering: in the main method, finer meshes and sheets moved about 4,000 metals' tensors at 0 K by a median 0.3%, about one in 100 by over 10%, and the worst by 56%. Our own sum over the triangles stands in for the orbits where the usual sheets failed, where ρλ differs over tenfold between directions, or where the tensors at 0 and 295 K lie very far apart. In PBEsol, VASP with BoltzTraP2 repeated 131 cells of up to 8 atoms within a median 2.5% for equal paths and 5% for equal times, though a tenth were over about 20% off, and the worst 73%. The finer settings moved the mean transverse magnetoresistance at 100 T nm by a median 0.3% of itself and up to 20%, where it's over 0.001%. HSE06's k-mesh is twice as coarse as the others', and neither it nor the phonons' meshes were tested.", "lab_check": "Our Hall coefficients missed their lab check, which was fixed beforehand for equal paths. In 15 nonmagnetic compounds at room temperature, two of them silicides and none an aluminide, the main method's differed from the measured ones by a median 59%, with one sign wrong, and 5 of 14 elements' signs were wrong too. For equal times the compounds' differed by 57%, with no sign wrong. With the phonons' own scattering they differed by 39%, with no sign wrong, in the 14 that gave a value. Most of the measurements are of films or were read off figures, and three doubtful ones were left out. Other studies of three of our worst misses, which we looked for only afterwards, differ from those used by up to tenfold and lie nearer to ours, so these figures may overstate our errors up to twofold.", "series": ["The Hf–Sb system: Hall coefficients"], "doubts": ["Some of these results are doubtful; see the notes after them."], "with_the_phonons'_scattering": "Its phonons weren't calculated, so its stability is unchecked too.", "Hall_coefficient_at_295_K_for_assumed_scattering_1e-10_m3_C": {"r²SCAN": {"equal_mean_free_paths": {"field along a": 1.25, "field along b": 6.61, "field along c": 2.02, "mean": 3.29}, "equal_relaxation_times": {"field along a": -3.32, "field along b": 5.47, "field along c": -4.28, "mean": -0.712}}, "PBEsol": {"equal_mean_free_paths": {"field along a": 0.963, "field along b": 6.88, "field along c": 2.25, "mean": 3.37}, "equal_relaxation_times": {"field along a": -6.11, "field along b": 5.15, "field along c": -4.43, "mean": -1.79}}, "LAK": {"equal_mean_free_paths": {"field along a": 0.674, "field along b": 6.32, "field along c": 2.72, "mean": 3.24}, "equal_relaxation_times": {"field along a": -4.42, "field along b": 5.64, "field along c": -3.48, "mean": -0.752}}, "HSE06": {"equal_mean_free_paths": {"field along a": 1.04, "field along b": 7.42, "field along c": 3.06, "mean": 3.84}, "equal_relaxation_times": {"field along a": -1.6, "field along b": 6.75, "field along c": -3.21, "mean": 0.647}}, "r²SCAN with spin–orbit coupling": {"equal_mean_free_paths": {"field along a": 0.571, "field along b": 7.1, "field along c": 2.61, "mean": 3.43}, "equal_relaxation_times": {"field along a": -2.61, "field along b": 4.9, "field along c": -4.18, "mean": -0.628}}}, "its_mean_for_equal_paths": {"sign": "All 5 methods with a value have it positive, though they share that assumption.", "range_across_methods_1e-10_m3_C": 0.6, "as_percent_of_their_mean_size": 17.0, "equal_times_give_the_opposite_sign_in": ["r²SCAN", "PBEsol", "LAK", "r²SCAN with spin–orbit coupling"]}, "from_that_mean": {"HSE06": {"sign": "as of holes", "Hall_density_1e22_per_cm3": 1.63, "Hall_density_per_atom": 0.373, "Hall_mobility_for_each_nm_of_path_cm2_V_s": 1.35}}, "by_band_in_r²SCAN_for_equal_paths": {"about": "The bands near the Fermi level, upwards in energy, but for those with next to no part. Two that a screw axis sticks together on a face of the zone count as one.", "bands": [{"percent_of_the_conductivity": 14.7, "part_of_the_mean_Hall_coefficient_1e-10_m3_C": 2.98}, {"percent_of_the_conductivity": 84.8, "part_of_the_mean_Hall_coefficient_1e-10_m3_C": 0.893}, {"percent_of_the_conductivity": 0.5, "part_of_the_mean_Hall_coefficient_1e-10_m3_C": -0.588}]}, "magnetoresistance": {"about": "The rise of the resistivity in a field, in % and to no finer than 0.001, for equal paths. It depends only on the field times the path. A mean is over fields and currents along x, y and z. These values have no lab check.", "transverse_mean": {"r²SCAN": {"100 T nm": 1.2, "1000 T nm": 35.0}, "PBEsol": {"100 T nm": 1.3, "1000 T nm": 36.0}, "LAK": {"100 T nm": 1.2, "1000 T nm": 36.0}, "HSE06": {"100 T nm": 1.0, "1000 T nm": 32.0}, "r²SCAN with spin–orbit coupling": {"100 T nm": 2.4, "1000 T nm": 70.0}}, "longitudinal_mean": {"r²SCAN": {"100 T nm": 0.35, "1000 T nm": 8.5}, "PBEsol": {"100 T nm": 0.39, "1000 T nm": 9.3}, "LAK": {"100 T nm": 0.37, "1000 T nm": 9.0}, "HSE06": {"100 T nm": 0.32, "1000 T nm": 8.1}, "r²SCAN with spin–orbit coupling": {"100 T nm": 0.32, "1000 T nm": 6.3}}, "in_r²SCAN_at_100_T_nm": {"field along x": {"current along x": 0.35, "current along y": 1.4, "current along z": 1.8}, "field along y": {"current along x": 0.77, "current along y": 0.38, "current along z": 0.85}, "field along z": {"current along x": 0.7, "current along y": 1.5, "current along z": 0.34}}}, "Fermi_surface": {"r²SCAN": {"rho_lambda_1e-16_ohm_m2": {"along a": 26.9, "along b": 30.8, "along c": 26.8, "mean": 28.1}, "mean_speed_1e5_m_s": 2.96, "ballistic_conductance_1e15_S_m2": {"(001)": 0.272, "(100)": 0.283, "(010)": 0.247, "(110)": 0.275, "(101)": 0.28, "(011)": 0.265, "(111)": 0.274}}, "PBEsol": {"rho_lambda_1e-16_ohm_m2": {"along a": 27.4, "along b": 29.8, "along c": 25.9, "mean": 27.6}, "mean_speed_1e5_m_s": 2.77, "ballistic_conductance_1e15_S_m2": {"(001)": 0.279, "(100)": 0.279, "(010)": 0.255, "(110)": 0.273, "(101)": 0.277, "(011)": 0.271, "(111)": 0.273}}, "LAK": {"rho_lambda_1e-16_ohm_m2": {"along a": 25.3, "along b": 31.1, "along c": 26.9, "mean": 27.6}, "mean_speed_1e5_m_s": 3.19, "ballistic_conductance_1e15_S_m2": {"(001)": 0.275, "(100)": 0.295, "(010)": 0.249, "(110)": 0.287, "(101)": 0.291, "(011)": 0.264, "(111)": 0.285}}, "HSE06": {"rho_lambda_1e-16_ohm_m2": {"along a": 26.9, "along b": 32.0, "along c": 27.1, "mean": 28.5}, "mean_speed_1e5_m_s": 3.52, "ballistic_conductance_1e15_S_m2": {"(001)": 0.271, "(100)": 0.282, "(010)": 0.24, "(110)": 0.274, "(101)": 0.279, "(011)": 0.26, "(111)": 0.272}}, "r²SCAN with spin–orbit coupling": {"rho_lambda_1e-16_ohm_m2": {"along a": 26.1, "along b": 30.7, "along c": 36.0, "mean": 30.4}, "mean_speed_1e5_m_s": 2.71, "ballistic_conductance_1e15_S_m2": {"(001)": 0.222, "(100)": 0.279, "(010)": 0.243, "(110)": 0.271, "(101)": 0.273, "(011)": 0.239, "(111)": 0.267}}}, "at_0_K": {"Hall_coefficient_1e-10_m3_C": {"r²SCAN": {"equal_mean_free_paths": {"field along a": 0.55, "field along b": 7.47, "field along c": 3.83, "mean": 3.95}, "equal_relaxation_times": {"field along a": -2.69, "field along b": 5.61, "field along c": -3.93, "mean": -0.335}}}, "largest_change_of_a_component_with_finer_meshes_and_sheets_in_r²SCAN": {"equal_mean_free_paths": {"1e-10_m3_C": 0.011, "percent_of_the_largest_component": 0.1}, "equal_relaxation_times": {"1e-10_m3_C": 0.016, "percent_of_the_largest_component": 0.3}}}, "copper_calculated_likewise": {"Hall_coefficient_at_295_K_1e-10_m3_C": {"with_the_phonons'_scattering": {"r²SCAN": -0.399, "PBEsol": -0.389, "RPBE": -0.477}, "equal_mean_free_paths": {"r²SCAN": -0.357, "PBEsol": -0.358, "LAK": -0.35, "HSE06": -0.375}, "equal_relaxation_times": {"r²SCAN": -0.452, "PBEsol": -0.453, "LAK": -0.444, "HSE06": -0.472}}, "transverse_magnetoresistance_at_100_T_nm_percent": {"r²SCAN": 0.027, "PBEsol": 0.027, "LAK": 0.027, "HSE06": 0.028}}, "structure_in_r²SCAN": {"conventional_cell": {"lengths_A": [3.7948, 10.4011, 13.9527], "angles_deg": [90.0, 90.0, 90.0]}, "primitive_vectors_A": [[1.8974, -5.2005, 0.0], [1.8974, 5.2005, 0.0], [0.0, 0.0, 13.9527]], "fractional_sites": [["Hf", 0.8834, 0.1166, 0.25], ["Hf", 0.1166, 0.8834, 0.75], ["Hf", 0.571, 0.429, 0.108], ["Hf", 0.429, 0.571, 0.608], ["Hf", 0.571, 0.429, 0.392], ["Hf", 0.429, 0.571, 0.892], ["Sb", 0.1716, 0.8284, 0.25], ["Sb", 0.8284, 0.1716, 0.75], ["Sb", 0.8581, 0.1419, 0.0491], ["Sb", 0.1419, 0.8581, 0.5491], ["Sb", 0.8581, 0.1419, 0.4509], ["Sb", 0.1419, 0.8581, 0.9509]]}, "notes_on_the_results": {"doubts": ["In HSE06 the program warned of a possible lower state, with a gap or unpaired spins, though true metals can get that warning too. None was searched for.", "The mean Hall coefficient's sign depends on the scattering: r²SCAN's for equal paths is the opposite of that for equal times, and so may be wrong."]}, "run_times": ["r²SCAN relaxation of the crystal, with a search for lower electronic states, in our DFT code (12 atoms): 499 s on 32 vCPUs (Intel Xeon).", "r²SCAN Fermi sheets at 295 K, with their orbits in a magnetic field, in our DFT code (12 atoms): 469 s on 16 vCPUs (Intel Xeon).", "r²SCAN Fermi sheets at 0 K, with their orbits in a magnetic field, in our DFT code, 2 runs (12 atoms): 76 to 97 s each on 16 vCPUs (AMD EPYC).", "PBEsol Fermi sheets at 295 K, with their orbits in a magnetic field, in our DFT code (12 atoms): 437 s on 16 vCPUs (Intel Xeon).", "LAK Fermi sheets at 295 K, with their orbits in a magnetic field, in our DFT code (12 atoms): 233 s on 16 vCPUs (Intel Xeon).", "HSE06 Fermi sheets at 295 K, with their orbits in a magnetic field, in our DFT code (12 atoms): 363 s on 16 vCPUs (Intel Xeon).", "r²SCAN with spin–orbit coupling Fermi sheets at 295 K, with their orbits in a magnetic field, in our DFT code (12 atoms): 500 s on 16 vCPUs (AMD EPYC)."]}